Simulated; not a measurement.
{"formula": "Sr5Cu4", "space_group": "P6_3/mcm", "property": "relaxed structure and formation energy", "method": {"name": "r²SCAN", "program": "dft", "known_error": "On alloys and other crystals with few anions or none in our tests, it missed measured formation enthalpies by 0.05 eV per atom and volumes by 1.5% on average. Its competing phases and elements may have used any of our builds. Put on one zero, their energies agreed within 0.13 meV per atom in nine of ten, but about one magnetic run in fifty ended in another state."}, "notes": ["The hull is built from a list of measured and predicted phases of these elements, in the same method. Most of those were relaxed by a learned potential and then loosely by DFT, which in a few left the potential's cell as it was.", "In our tests the cohesive energies of 22 transition metals missed by 0.4 eV per atom on average, and a compound carries its elements' errors in proportion.", "The states at the Fermi level are averaged over about 0.1 eV.", "A label such as Sr1 counts that element's sites, in the structure's order.", "The formation energy is relative to fcc Sr (ferromagnetic in r²SCAN, unlike the real metal; the moments lower that metal by about 8 meV per Sr atom) and fcc Cu.", "Our list of phases has no other structure of this formula, so none was compared."], "values": {"formation_energy_eV_per_atom": 0.139, "energy_above_hull_meV_per_atom": 207, "cohesive_energy_eV_per_atom": 2.59, "band_gap_eV": 0.0, "states_at_fermi_level_per_eV_per_atom": 0.73, "unenhanced_sommerfeld_coefficient_mJ_per_K2_per_mol_of_atoms": 1.73, "density_g_per_cm3": 4.13, "volume_Å3_per_atom": 30.9, "magnetic_order": "none", "dimensions_of_bonding": 3, "is_polar": false, "nearest_neighbours_Å": {"Sr–Cu": 3.03}, "neighbours": {"Sr1": "6 Cu at 3.40 Å and 8 Sr (2 at 3.74 and 6 at 3.96 Å)", "Sr2": "7 Cu (5 at 3.03 to 3.24 and 2 at 3.96 Å) and 4 Sr at 3.96 Å", "Cu1": "6 Sr at 3.03 Å [octahedron, angles 86 to 94°]", "Cu2": "9 Sr (7 at 3.19 to 3.40 and 2 at 3.96 Å)"}, "shortest_distances_of_other_pairs_Å": {"Cu–Cu": 3.74}, "lowest_mixture_of_other_formulas": [{"formula": "SrCu", "space_group": "P6_3/mmc", "share_of_atoms": 0.889, "formation_energy_eV_per_atom": -0.076, "structure_is_from": "the Materials Project"}, {"formula": "Sr", "share_of_atoms": 0.111}], "energy_above_that_mixture_meV_per_atom": 207}, "structure": {"cell": {"a": 9.271, "c": 7.473}, "sites": [["Sr", "4d", "1/3", "2/3", 0], ["Sr", "6g", 0.2576, 0, 0.25], ["Cu", "2b", 0, 0, 0], ["Cu", "6g", 0.602, 0, 0.25]], "relaxed_in": "r²SCAN", "before_relaxation": {"source": "a guess, made by putting other elements into a known structure and scaling its cell", "space_group": "P6_3/mcm", "cell": {"a": 9.569, "c": 6.638}, "sites": [["Sr", "4d", "1/3", "2/3", 0], ["Sr", "6g", 0.2974, 0, 0.25], ["Cu", "2b", 0, 0, 0], ["Cu", "6g", 0.6308, 0, 0.25]]}}, "notes_on_the_results": {"notes": ["DFT reaches this structure both by itself and after a learned potential has taken the relaxation's first steps. No distortion of lower symmetry was looked for, except any that an order of spins or orbitals brings, so the crystal may be unstable against one.", "No lower state came from starting with parallel spins."]}, "run_times": {"relaxation_and_ground_state": ["The learned potential PET-MAD, first guess at the structure, which DFT may not use (18 atoms): 15 s on 4 vCPUs (AMD EPYC).", "r²SCAN single point, 3 runs (18 atoms): from 12 s (80 k-points, light settings) to 51 s (36 k-points, spin-polarised) on 4 vCPUs (Intel Xeon), summing to 99 s.", "r²SCAN single point, 3 runs (18 atoms): from 10 s (80 k-points, spin-polarised, light settings) to 18 s (189 k-points) on 16 vCPUs, summing to 44 s.", "r²SCAN relaxation, 3 runs (18 atoms): from 8 s (36 k-points, 2 steps) to 20 s (80 k-points, 4 steps) on 16 vCPUs, summing to 42 s.", "r²SCAN single point with band energies (18 atoms, 150 k-points, bands at 64 k-points): 30 s on 16 vCPUs (AMD EPYC).", "Together these used 39 vCPU-minutes."]}}